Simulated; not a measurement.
{"property": "binding of a point defect to a dislocation", "host": "C", "host_structure": "diamond-cubic", "dislocation": "perfect 60° dislocation", "burgers_vector": "1/2⟨110⟩, 2.52 Å long", "line": "⟨110⟩", "glide_plane": "{111}", "form": "glide set, with a 5/7 ring and its core atoms paired along the line (rings as seen along the line)", "defect": "interstitial He", "series": ["Interstitials at the perfect 60° dislocation (glide set) in diamond, by defect", "Interstitial He at the dislocations of diamond, by dislocation", "Interstitial He at the perfect 60° dislocation (glide set) in diamond-cubic elements, by host"], "definition": "The defect's energy in the perfect crystal less that at its best place found at the core, each over the same cell without it, so that a positive value means attraction. The defect is defined by the atoms added and removed, and may take any shape. The main value has the Fermi level at the middle of each method's own gap, and on each side the charge that HSE06 makes stable there, among those found. The cores' own bands keep their filling.", "cell": "A periodic cell of 576 atoms, 10.1 Å long along the line, has two straight dislocations of opposite sign. Each lies 12 Å from the nearest other, and the cell was strained to cancel its mean stress, except along the line. They were begun undissociated, and the cell is too small for widely split partials. One dislocation takes the defect.", "method": "Plane-wave PAW DFT in our DFT code, at 0 K, with no vibrations or spin–orbit coupling. Every run has a cutoff of 330 eV (the middle of its fade, and below the program's default for many elements) and Gaussian smearing of 0.01 eV. r²SCAN relaxed the structures, at its own lattice. The values in HSE06 and a dielectric-dependent r²SCAN hybrid (17.3% exact exchange, which is 1/ε∞ in r²SCAN) are single points on those. Each supercell's energy follows our DFT code's search for lower electronic states, magnetic ones included. The reference is a perfect supercell of 576 atoms with the same length along the line. Forces are under 0.02 eV/Å, at the k-point (¼, ¼, ¼). Charged cells have Kumagai and Oba's correction, with r²SCAN's static permittivity (a mean of 5.8), and the two cells are aligned by the potential at the atoms farthest from the cores. A charge counts only where our own test finds its carriers bound to the defect, and not spread through the cell or along a core. A carrier that only a hybrid's own relaxation would trap is missed.", "search": "At the core the learned potential PET-MAD made 96 relaxations, from unlike hollows and other places and from random leaps. At each charge of the main search another learned potential relaxed 76 starts. DFT relaxed 2 structures: the lowest of those. The perfect crystal was searched likewise, with 1 in DFT.", "known_errors": "This kind of calculation missed its small check against measurements. In Si, r²SCAN binds neutral O 44% and neutral B 90% more strongly than measured, and neutral Au 53% more weakly, though measurements average over sites. A weaker check of sites, mostly against images of nitride alloys, passed with 9 of 10: in eight cases in GaN, AlN and diamond (four from one experiment) r²SCAN puts the solute on the observed side of the core, as its size alone would, and in GaN it picks the dislocation that gathers more Al, but not the one that gathers more Mg. Binding energies in other hosts, and the charge levels, are unchecked. In 15 repeats, a cell with 1.8 times the atoms changed r²SCAN's binding by 0.025 eV (3%) on average, and by up to 0.08 eV (20%) for a charged dopant in GaAs. In 5, a longer line changed it by 0.016 eV (1%) on average. In 29 random cases, two searches from different seeds, one twice as wide and neither with exchanges of atoms, gave main values within 0.05 eV in 25. For a vacancy and an interstitial in SiC they differed by 0.6 and 0.7 eV (19 and 66%). In 6 cases the energy at some charge differed by over 0.1 eV, so the other charges and the levels are less sure. On 67 bindings in 14 semiconductors, r²SCAN in VASP differed by 0.024 eV (2%) on average, and at most by 0.18 eV (43%), for Cu in InP. That leaves out five in which VASP ended in another spin state, and those in which it gave no value. In 58 tests of r²SCAN, PBEsol and RPBE on small cells, these settings gave forces within 0.5% of those at 600 eV with the default cores.", "charge": {"at_the_core": 0, "in_the_perfect_crystal": 0}, "binding_energy_eV": {"r²SCAN": 3.87, "HSE06": 3.8, "dielectric-dependent r²SCAN hybrid": 3.89}, "agreement": "All find attraction. They span 0.09 eV, or 2% of their mean size.", "charge_levels": {"about": "Transitions between the charges that count, in eV above the perfect crystal's valence edge, so with no shallow, hydrogen-like ones. HSE06 has only the charges that r²SCAN makes stable, or nearly so, in or near its gap, at the core or in the crystal. The core's are given only within the window in which the clean core stays neutral, as judged by the clean array's bands and by opening a bond to trap two carriers. Here it's narrowed by a deeper trap, which separate runs found by relaxing a guest's charged form without the guest.", "r²SCAN": {"crystal's_gap": 4.38, "in_the_perfect_crystal": "none found", "window": [0.06, 3.38], "at_the_core": "none found", "binding_eV_with_the_Fermi_level_at_the_window's_ends": [3.87, 3.87]}, "HSE06": {"crystal's_gap": 5.29, "in_the_perfect_crystal": "none found", "window": [0.05, 4.2], "at_the_core": "none found", "binding_eV_with_the_Fermi_level_at_the_window's_ends": [3.8, 3.8]}}, "by_place": {"about": "r²SCAN's binding at each unlike place that it relaxed, with the charge 0 there and in the perfect crystal.", "columns": ["x from the core's middle (Å)", "y", "the clean site's volume (% over the crystal's)", "nearest atoms", "binding (eV)"], "rows": [[-0.4, 0.2, 9.8, "12 C at 1.83–2.28 Å", 3.87], [0.2, -0.5, 14.2, "10 C at 1.71–2.09 Å", 2.93]]}, "structures_in_r²SCAN": {"about": "Of the main states. Atoms are given in Å from the guest, with z along the line, and at the core y normal to {111}. The crystal's nearest neighbours are 1.54 Å apart. An interstitial's clean site is the six nearest atoms of the clean cell. A Löwdin charge depends on its basis, and suits only a comparison of the two places.", "clean_core": {"period_ang": 5.03, "in_5.03_ang_of_line": {"rings_of_3_4_5_or_7_atoms": {"5": 5, "7": 6}, "atoms_without_their_four_usual_neighbours": {}}, "shortest_and_longest_bonds_ang": {"C–C": [1.45, 1.84]}, "least_and_greatest_bond_angle_deg": [93, 139]}, "at_the_core": {"ang_from_the_core's_middle": 0.4, "side": "level with its middle", "clean_site's_Voronoi_volume_percent_over_the_crystal's": 9.8, "electron's_potential_energy_at_the_clean_site_over_the_far_atoms'_eV": -0.12, "nearest_atoms": "12 C at 1.83–2.28 Å", "host_atoms_that_moved_over_0.3_bonds": 0, "Lowdin_charge_e": 0.07, "moment_added_to_the_cell_muB": 0.0, "atoms": ["He 0.00 0.00 0.00", "C -1.30 0.16 1.28", "C -0.15 -1.88 0.12", "C 1.35 0.86 -1.01", "C -1.34 0.21 -1.37", "C -0.07 0.93 1.69", "C 1.91 0.20 0.30", "C -0.14 1.00 -1.74", "C -0.99 -1.37 -1.23", "C 1.62 -1.36 0.26", "C -0.99 -1.38 1.32", "C -2.09 0.68 -0.12", "C 1.40 0.81 1.60", "C -0.32 2.35 0.97"]}, "in_the_perfect_crystal": {"nearest_atoms": "10 C at 1.60–1.82 Å", "host_atoms_that_moved_over_0.3_bonds": 0, "Lowdin_charge_e": 0.12, "moment_added_to_the_cell_muB": 0.0, "relaxation_volume_from_the_cell's_pressure_ang3": 4.3, "atoms": ["He 0.00 0.00 0.00", "C 0.75 -0.53 -1.30", "C 0.00 1.60 0.00", "C 0.75 -0.53 1.31", "C -1.51 -0.53 0.00", "C 0.74 1.05 -1.29", "C -0.74 -1.05 -1.29", "C -1.49 1.05 0.00", "C 0.74 1.05 1.29", "C -0.74 -1.05 1.29", "C 1.49 -1.05 0.00"]}}, "run_times": ["r²SCAN relaxation of the host alone in the dipole's cell, with a search for lower electronic states, in our DFT code (576 atoms): 324 s on 8 vCPUs (AMD EPYC).", "a search of a defect's sites and shapes, with the learned potential PET-MAD, 2 runs (576 atoms): 450 to 641 s each on 16 vCPUs (AMD EPYC, Intel Xeon).", "r²SCAN relaxation of the defect in the dipole's cell, with a search for lower electronic states, in our DFT code, 2 runs (577 atoms): 15 s each on one H100.", "relaxations with a learned potential, and not DFT, 6 runs (577 atoms): 13 to 38 s each on one shared H100.", "HSE06 single point of the defect in the dipole's cell, with a search for lower electronic states, in our DFT code (577 atoms): 22 s on one H100.", "HSE06 single point of the host alone in the dipole's cell, with a search for lower electronic states, in our DFT code (576 atoms): 25 s on one H200.", "r²SCAN relaxation of carriers that the clean core traps, in the dipole's cell, with a search for lower electronic states, in our DFT code, 2 runs (576 atoms): 323 to 1,879 s each on 8 vCPUs (AMD EPYC).", "dielectric-dependent r²SCAN hybrid single point of the defect in the dipole's cell, with a search for lower electronic states, in our DFT code (577 atoms): 27 s on one H100.", "dielectric-dependent r²SCAN hybrid single point of the host alone in the dipole's cell, with a search for lower electronic states, in our DFT code (576 atoms): 32 s on one H200.", "r²SCAN relaxation of the host alone in the perfect supercell, with a search for lower electronic states, in our DFT code (576 atoms): 261 s on 8 vCPUs (AMD EPYC).", "r²SCAN relaxation of the defect in the perfect supercell, with a search for lower electronic states, in our DFT code (577 atoms): 291 s on 8 vCPUs (AMD EPYC).", "HSE06 single point of the defect in the perfect supercell, with a search for lower electronic states, in our DFT code (577 atoms): 21 s on one H200.", "HSE06 single point of the host alone in the perfect supercell, with a search for lower electronic states, in our DFT code (576 atoms): 25 s on one H200.", "dielectric-dependent r²SCAN hybrid single point of the defect in the perfect supercell, with a search for lower electronic states, in our DFT code (577 atoms): 29 s on one H200.", "dielectric-dependent r²SCAN hybrid single point of the host alone in the perfect supercell, with a search for lower electronic states, in our DFT code (576 atoms): 42 s on one H200."]}